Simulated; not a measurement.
{"formula": "CaYPd4Sn2", "space_group": "P-6m2", "property": "orbital make-up of the electronic states", "method": {"name": "r²SCAN, with Löwdin's projections of the states", "program": "our DFT code", "known_error": "In our tests on 61 crystals, our DFT code and VASP agreed within 0.05 eV on a centre and 1 point on a share nine times in ten, but another choice of orbitals often changes a share by 10 to 60% of itself, and typically moves a centre by 0.1 eV, or by 0.3 for an early metal's d and 0.7 for a metal's p."}, "notes": ["Our DFT code projects the states on free atoms' orbitals, made orthogonal by Löwdin's method, and our own script averages over energy, so counts and shares are approximate.", "A shell's centre is the mean energy of the middle 80% of its filled states, over all its element's atoms, and its marks are the means around their 10% and 90% points. Its count includes its share of the bonds, so a formally empty shell has one too.", "Energies are from the Fermi level, and states are counted down to −12 eV, or −17 for Y 4d, Sn 5s and Sn 5p. A shell may have gaps between its marks, so its centre is a mean and needn't be a level. Weight in a distant band can pull a mark far out, and the centre too.", "Densities of states are of both spins, and are converged to about 5%, except beside narrow peaks and in dips. Those at the Fermi level are averaged over about 0.1 eV, so beside a steep edge they take in its tail.", "The rest of the states lies in shells that aren't named, such as most elements' outer s, or in no orbital, as between the atoms. Most metals' empty p shells aren't projected on, so their neighbours' counts and shares take in part of that weight.", "The empty d shell of Ca is projected on for the shares, and not for the counts.", "The d shells of Ca and Y are wide enough to take in part of the neighbours' states, so their weight in the filled states and at the Fermi level can be too high.", "These states are calculated without spin–orbit coupling, which would split Sn 5p."], "structure": {"cell": {"a": 4.566, "c": 9.05}, "sites": [["Ca", "1a", 0, 0, 0], ["Y", "1d", "1/3", "2/3", 0.5], ["Pd", "2g", 0, 0, 0.3354], ["Pd", "2h", "1/3", "2/3", 0.1772], ["Sn", "2i", "2/3", "1/3", 0.2502]], "relaxed_in": "r²SCAN", "starting_structure": "a calculated one from the Open Quantum Materials Database"}, "values": {"filled_shells": {"Y 4d": {"electrons_per_atom": 1.9, "centre_eV": -2.61, "lower_mark_eV": -6.1, "upper_mark_eV": -0.3}, "Pd 4d": {"electrons_per_atom": 9.4, "centre_eV": -3.15, "lower_mark_eV": -4.5, "upper_mark_eV": -1.9}, "Sn 5s": {"electrons_per_atom": 1.4, "centre_eV": -7.78, "lower_mark_eV": -8.9, "upper_mark_eV": -2.1}, "Sn 5p": {"electrons_per_atom": 3.0, "centre_eV": -2.93, "lower_mark_eV": -5.1, "upper_mark_eV": -0.3}}, "states_at_the_fermi_level_per_eV_per_atom": 0.49, "mean_states_per_eV_per_atom_in_ranges_from_the_fermi_level": {"−1.5 to 0 eV": 0.47, "−0.3 to 0 eV": 0.54, "0 to 0.3 eV": 0.47, "0 to 1.5 eV": 0.46}, "shares_at_the_fermi_level_percent": {"Sn 5p": 37, "Pd 4d": 22, "Y 4d": 15, "Ca 3d": 8, "Sn 5s": 2, "the rest": 18}, "states_at_the_fermi_level_per_eV_per_atom_of_its_element": {"Ca 3d": 0.3, "Y 4d": 0.58, "Pd 4d": 0.21, "Sn 5s": 0.035, "Sn 5p": 0.72}}, "ground_state": {"method": "r²SCAN", "program": "our DFT code", "energy_above_hull_meV_per_atom": 11, "magnetic_order": "none"}, "notes_on_the_results": {"notes": ["Within 1.5 eV of the Fermi level the density of states, per eV and atom and averaged over about 0.1 eV, is highest (0.58) at +1.15 eV. Within 1.5 eV of the Fermi level it is lowest (0.32) at +0.55 eV."]}, "run_times": {"this_property": ["Our DFT code, r²SCAN single point with density of states, 2 runs (8 atoms, 324 k-points, 2,312-point k-mesh for the density of states): 74 s each on 4 vCPUs (AMD EPYC).", "Of these, the runs added for the analysis of the shells (methods run: r²SCAN) used 4.9 vCPU-minutes.", "Of these, the runs added for the analysis of the Fermi level (methods run: r²SCAN) used 4.9 vCPU-minutes.", "A calculation may also rest on runs that weren't added for it."]}}